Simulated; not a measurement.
{"formula": "Fr2CrI4", "space_group": "I4/mmm", "property": "orbital make-up of the electronic states", "method": {"name": "r²SCAN+U+rVV10 (U = 1 eV on Cr), with Löwdin's projections of the states", "program": "our DFT code", "known_error": "In our tests on eleven compounds of Cr to Ni, VASP's U, which acts on other orbitals than our DFT code's, gave the d states 1 to 9 points more of the valence edge, in one made the lowest empty state another band's, and moved the d states' centre up by up to 0.4 eV and the anion's p down by up to 0.6 in the five where those were compared, while another choice of orbitals often changes a share by 10 to 60% of itself."}, "notes": ["Our DFT code projects the states on free atoms' orbitals, made orthogonal by Löwdin's method, and our own script averages over energy, so counts and shares are approximate.", "A shell's centre is the mean energy of the middle 80% of its filled states, over all its element's atoms, and its marks are the means around their 10% and 90% points. Its count includes its share of the bonds, so a formally empty shell has one too.", "Energies are from the Fermi level, and states are counted down to −17 eV. A shell may have gaps between its marks, so its centre is a mean and needn't be a level. Weight in a distant band can pull a mark far out, and the centre too.", "The U lowers the filled states of the shell that it acts on and raises the empty ones, so these figures depend on its size.", "Densities of states are of both spins, and are converged to about 5%, except beside narrow peaks and in dips. Those at the Fermi level are averaged over about 0.1 eV, so beside a steep edge they take in its tail.", "The empty d shell of Fr isn't projected on, though those of Ca, Sr and Ba are. So the other atoms' figures take in part of that weight, and can read up to about a fifth higher than they would beside one of those three.", "The rest of the states lies in shells that aren't named, such as most elements' outer s, or in no orbital, as between the atoms. Most metals' empty p shells aren't projected on, so their neighbours' counts and shares take in part of that weight.", "These states are calculated without spin–orbit coupling, which would split I 5p.", "The remaining notes are on the crystal's structure and ground state.", "Nearly all the compounds of Fr from which the hull is built are copies of like elements' compounds, so a missing competing phase is likelier than usual.", "r²SCAN+U+rVV10 can choose the wrong magnetic order, or give one to a crystal that really has none."], "caution": "The crystal's structure or ground state is in some doubt; see the notes after the results.", "structure": {"cell": {"a": 5.805, "c": 18.706}, "sites": [["Fr", "4e", 0, 0, 0.3588], ["Cr", "2a", 0, 0, 0], ["I", "4c", 0, 0.5, 0], ["I", "4e", 0, 0, 0.1512]], "relaxed_in": "r²SCAN+U+rVV10 (U = 1 eV on Cr)", "starting_structure": "a guess, made by putting other elements into another crystal's structure, with its cell estimated from like compounds, by learned potentials and a fit to DFT's volumes"}, "values": {"filled_shells": {"Cr 3d": {"electrons_per_atom": 4.7, "centre_eV": -2.42, "lower_mark_eV": -3.8, "upper_mark_eV": -1.1}, "I 5p": {"electrons_per_atom": 5.6, "centre_eV": -2.72, "lower_mark_eV": -4.2, "upper_mark_eV": -1.7}}, "states_at_the_fermi_level_per_eV_per_atom": 0.11, "mean_states_per_eV_per_atom_in_ranges_from_the_fermi_level": {"−1.5 to 0 eV": 0.11, "−0.3 to 0 eV": 0.1, "0 to 0.3 eV": 0.13, "0 to 1.5 eV": 0.095}, "shares_at_the_fermi_level_percent": {"Cr 3d": 57, "I 5p": 35, "the rest": 8}, "states_at_the_fermi_level_per_eV_per_atom_of_its_element": {"Cr 3d": 0.43, "I 5p": 0.066}}, "ground_state": {"method": "r²SCAN+U+rVV10", "program": "our DFT code", "energy_above_hull_meV_per_atom": 21, "magnetic_order": "ferromagnetic", "kind_of_order_is_decided_in_this_method": false}, "notes_on_the_results": {"notes": ["Within 1.5 eV of the Fermi level the density of states, per eV and atom and averaged over about 0.1 eV, is highest (0.83) at the lower end of that range. Within 1.5 eV of the Fermi level it is lowest (0.000) at the upper end of that range.", "The remaining notes are on the crystal's structure and ground state.", "The magnetic order is undecided, since the lowest states are too close to rank with confidence.", "The Cr ions lie on a symmetry axis and, by a rough count from the net moment, may have their d level partly filled, and no run started from a Jahn–Teller distortion that alternates from ion to ion. So r²SCAN+U+rVV10 could have missed a gap that needs such a distortion, or an order of the orbitals or charges.", "The electrons with a U may settle in several states, and this is the lowest that a search found in this cell.", "The crystal comes out as a metal with its U, which suits insulators: a U favours moments, and an order of charges or orbitals that would open a gap can be missed."]}, "run_times": {"this_property": ["Our DFT code, r²SCAN+U+rVV10 single point with density of states (7 atoms, 7×7×7 k-mesh, 12×12×12 k-mesh for the density of states, spin-polarised): 92 s on 16 vCPUs (Intel Xeon)."]}}